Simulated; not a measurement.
{"formula": "MgRu2O6", "space_group": "P321", "property": "electric field gradients and quadrupole couplings", "method": {"name": "r²SCAN", "program": "dft", "known_error": "In our tests on 74 crystals, none a known magnet or with a U, 83 quadrupole couplings lay typically 10% from the measured ones, but small ones can be far off, and in four salts with nearly degenerate d orbitals Fe's Mössbauer splittings were mostly 1.6 to 3 times too large."}, "notes": ["The gradients are for atoms at rest. Vzz is the tensor's principal value of largest size. A coupling is the size of eQVzz/h, for the isotope's tabulated quadrupole moment Q (Stone, IAEA, INDC(NDS)-0833, 2021). A site's number counts its element's sites in the structure's order.", "The gradients are those of the magnetic state, whose order, uneven filling of the orbitals or slight distortion can give a site a gradient or an asymmetry that the structure's symmetry forbids. Where it makes a site's atoms differ, the largest is given. An NQR line leaves out the hyperfine field of that order, which would split it.", "The remaining notes are on the crystal's structure and ground state.", "Without a U, r²SCAN can turn an insulating oxide or halide with moments into a metal.", "r²SCAN can give a metal moments that are too large, or that the real one lacks, and can choose the wrong order."], "caution": "The crystal's structure or ground state is in some doubt; see the notes after the results.", "structure": {"cell": {"a": 8.559, "c": 4.312}, "sites": [["Mg", "1a", 0, 0, 0], ["Mg", "2d", "1/3", "2/3", 0.4974], ["Ru", "3e", 0.3438, 0, 0], ["Ru", "3f", 0.6775, 0, 0.5], ["O", "6g", 0.1029, 0.5583, 0.2504], ["O", "6g", 0.1107, 0.2307, 0.2436], ["O", "6g", 0.2157, 0.4357, 0.7435]], "relaxed_in": "r²SCAN", "starting_structure": "a calculated one from the Alexandria database"}, "values": {"sites": {"Mg1": {"Vzz_1e21_V_per_m2": 0.38, "asymmetry": 0.0, "Vzz_axis": "along c", "isotope": "25Mg", "quadrupole_coupling_size_MHz": 1.84, "highest_NQR_line_MHz": 0.552}, "Mg2": {"Vzz_1e21_V_per_m2": 0.25, "asymmetry": 0.0, "Vzz_axis": "along c", "isotope": "25Mg", "quadrupole_coupling_size_MHz": 1.21, "highest_NQR_line_MHz": 0.362}, "Ru1": {"Vzz_1e21_V_per_m2": -2.06, "asymmetry": 0.25, "isotope": "101Ru", "quadrupole_coupling_size_MHz": 22.9, "highest_NQR_line_MHz": 6.8}, "Ru2": {"Vzz_1e21_V_per_m2": -2.03, "asymmetry": 0.12, "isotope": "101Ru", "quadrupole_coupling_size_MHz": 22.6, "highest_NQR_line_MHz": 6.75}, "O1": {"Vzz_1e21_V_per_m2": 7.91, "asymmetry": 0.34, "isotope": "17O", "quadrupole_coupling_size_MHz": 4.9, "highest_NQR_line_MHz": 1.44}, "O2": {"Vzz_1e21_V_per_m2": 8.01, "asymmetry": 0.34, "isotope": "17O", "quadrupole_coupling_size_MHz": 4.96, "highest_NQR_line_MHz": 1.45}, "O3": {"Vzz_1e21_V_per_m2": 8.0, "asymmetry": 0.32, "isotope": "17O", "quadrupole_coupling_size_MHz": 4.95, "highest_NQR_line_MHz": 1.46}}}, "ground_state": {"method": "r²SCAN", "program": "dft", "energy_above_hull_meV_per_atom": 52, "magnetic_order": "ferrimagnetic"}, "notes_on_the_results": {"notes": ["At Ru1, Ru2, O1, O2 and O3, a coarser mesh of k-points may change the gradient by up to a quarter, or by 0.04 × 10²¹ V/m² where it is small.", "The remaining notes are on the crystal's structure and ground state.", "The crystal lies 52 meV per atom above another structure of this formula, one from OQMD in space group P4_2/mnm.", "Its opposed Ru moments are equal, as in an antiferromagnet, and it counts as ferrimagnetic only because no symmetry relates their sites.", "The ground state leaves out spin–orbit coupling, which is strong on Ru, and can change or remove the moments, and with them the order and any gap."]}, "run_times": {"this_property": ["r²SCAN single point with electric field gradients, 2 runs (27 atoms, spin-polarised): 54 s (250 k-points) and 97 s (360 k-points) on 16 vCPUs (AMD EPYC)."]}}